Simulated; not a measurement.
{"formula": "ZnGeO3", "space_group": "Pmma", "property": "effective masses", "method": {"name": "r²SCAN without spin–orbit coupling or phonons, as the bare bands' conductivity masses, averaged over each edge's carriers at 300 K", "program": "The DFT code and BoltzTraP2 26.3.1"}, "notes": ["The layers lie in the ab plane.", "By the lengths of its bonds it only just counts as layered, so the mass within its layers needn't be that of separate sheets.", "A carrier's mass is the harmonic mean over directions.", "The distance to the next band is the least at one k-point, among the states within 0.1 eV of the edge.", "The remaining notes are on the crystal's structure and ground state.", "The gap of an oxide of Zn, Cd, In or tetravalent Sn in r²SCAN is often half the real one."], "caution": "Some of these results are doubtful; see the notes after them.", "values": {"electron_mass_mₑ": 0.32, "electron_masses_by_direction_mₑ": {"along b": 0.27, "along c": 0.36, "along a": 0.36}, "electron_mass_within_layers_mₑ": 0.31, "electron_density_of_states_mass_mₑ": 0.32, "effective_density_of_conduction_states_at_300_K_per_cm3": 4.5e+18, "conduction_bottom_at": "Γ", "distance_to_the_next_conduction_band_eV": 1.89, "hole_mass_mₑ": 1.6, "hole_masses_by_direction_mₑ": {"along b": 0.67, "along a": 3.6, "along c": 10}, "hole_mass_within_layers_mₑ": 1.1, "hole_density_of_states_mass_mₑ": 2.7, "effective_density_of_valence_states_at_300_K_per_cm3": 1.1e+20, "valence_top_at": "Γ", "distance_to_the_next_valence_band_eV": 0.07}, "structure": {"cell": {"a": 8.324, "b": 2.991, "c": 4.756}, "sites": [["Zn", "2a", 0, 0, 0], ["Ge", "2f", 0.25, 0.5, 0.4477], ["O", "2e", 0.25, 0, 0.6615], ["O", "4j", 0.0823, 0.5, 0.2317]], "relaxed_in": "r²SCAN", "starting_structure": "a calculated one from the Open Quantum Materials Database"}, "ground_state": {"method": "r²SCAN", "program": "dft", "energy_above_hull_meV_per_atom": 88, "magnetic_order": "none"}, "notes_on_the_results": {"notes": ["The gap of these bands, 1.66 eV, is well under HSE06's with spin–orbit coupling, 2.96, so a light band's mass is probably too light.", "The remaining notes are on the crystal's structure and ground state.", "Another structure of this formula, one from the Materials Project in space group R-3, lies 72 meV per atom below the crystal."], "on_the_method": {"known_error": "These bands' gap is far from HSE06's, which our tests don't cover, and a light band's mass can then be off by a factor of two or more."}}, "run_times": {"this_property": ["r²SCAN single point with band energies, 3 runs (10 atoms, 80 k-points): from 8 s (bands at 94 k-points) to 13 s (bands at 159 k-points) on 4 vCPUs (AMD EPYC), summing to 31 s.", "r²SCAN single point with band energies, 3 runs (10 atoms, 80 k-points): from 6 s (bands at 251 k-points) to 6 s (bands at 320 k-points) on 16 vCPUs (AMD EPYC), summing to 18 s.", "BoltzTraP2, band interpolation and Boltzmann transport (10 atoms, 3 bands, 570 irreducible k-points): 37 s on 4 vCPUs (AMD EPYC).", "Together these used 9.3 vCPU-minutes."]}}